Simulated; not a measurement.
{"formula": "Sr2Pt3AuAl4", "space_group": "P-4m2", "property": "electric field gradients and quadrupole couplings", "method": {"name": "r²SCAN", "program": "dft", "known_error": "These runs use's own PAW data, which differ from the ground state's."}, "notes": ["The gradients are for atoms at rest. Vzz is the tensor's principal value of largest size. A coupling is the size of eQVzz/h, for the isotope's tabulated quadrupole moment Q (Stone, IAEA, INDC(NDS)-0833, 2021). A site's number counts its element's sites in the structure's order.", "Spin–orbit coupling is left out, which can move the gradients at and beside Pt and Au. In our tests it moved some heavy elements' by next to nothing, and Bi's in Bi₂Se₃ by over half."], "values": {"sites": {"Sr": {"Vzz_1e21_V_per_m2": 2.08, "asymmetry": 0.17, "isotope": "87Sr", "quadrupole_coupling_size_MHz": 15.4, "highest_NQR_line_MHz": 2.56}, "Pt1": {"Vzz_1e21_V_per_m2": 17.0, "asymmetry": 0.0}, "Pt2": {"Vzz_1e21_V_per_m2": -4.63, "asymmetry": 0.12}, "Au": {"Vzz_1e21_V_per_m2": 18.8, "asymmetry": 0.0, "Vzz_axis": "along c", "isotope": "197Au", "quadrupole_coupling_size_MHz": 249, "highest_NQR_line_MHz": 124}, "Al1": {"Vzz_1e21_V_per_m2": 0.43, "asymmetry": 0.0, "isotope": "27Al", "quadrupole_coupling_size_MHz": 1.54, "highest_NQR_line_MHz": 0.461}, "Al2": {"Vzz_1e21_V_per_m2": 0.37, "asymmetry": 0.0, "isotope": "27Al", "quadrupole_coupling_size_MHz": 1.32, "highest_NQR_line_MHz": 0.396}, "Al3": {"Vzz_1e21_V_per_m2": -1.06, "asymmetry": 0.76, "isotope": "27Al", "quadrupole_coupling_size_MHz": 3.76, "highest_NQR_line_MHz": 1.03}}}, "structure": {"cell": {"a": 4.462, "c": 10.115}, "sites": [["Sr", "2g", 0, 0.5, 0.2469], ["Pt", "1a", 0, 0, 0], ["Pt", "2g", 0, 0.5, 0.6257], ["Au", "1b", 0.5, 0.5, 0], ["Al", "1c", 0.5, 0.5, 0.5], ["Al", "1d", 0, 0, 0.5], ["Al", "2g", 0, 0.5, 0.8754]], "relaxed_in": "r²SCAN", "starting_structure": "a calculated one from the Alexandria database"}, "ground_state": {"method": "r²SCAN", "program": "dft", "energy_above_hull_meV_per_atom": 45, "magnetic_order": "none"}, "notes_on_the_results": {"notes": ["By Löwdin's projections in the DFT code, Au's d orbitals hold 9.59 electrons, and dxy + dx²−y² − (dxz + dyz)/2 − dz² is −0.01, with z along the axis of Vzz. These counts move charge from anions to cations, so they compare only between sites with like neighbours, and to about 0.03 electron. A positive imbalance makes Vzz more positive, but uneven p orbitals, which aren't counted, often outweigh it.", "The gradient at Pt1 and Pt2 is what is left of large parts that cancel.", "The gradient at Au is less sure than the known error says. Those of linear gold(I) were 11 to 38% too small, and those of square-planar gold(III) up to 1.9 mm/s off, most of all where the measured one is near zero.", "At Sr, Pt1, Pt2, Al1, Al2 and Al3, a coarser mesh of k-points may change the gradient by up to a quarter, or by 0.04 × 10²¹ V/m² where it is small.", "We haven't compared a gradient at Pt1 and Pt2 with measurement, so the known error doesn't cover it."]}, "run_times": {"this_property": ["r²SCAN single point with electric field gradients (10 atoms, 1,960 k-points): 3.4 min on 4 vCPUs (Intel Xeon).", "r²SCAN single point with electric field gradients on a coarser k-mesh as a check (10 atoms, 968 k-points): 59 s on 4 vCPUs (Intel Xeon).", "r²SCAN single point (10 atoms, 432 k-points): 30 s on 4 vCPUs (AMD EPYC).", "Together these used 20 vCPU-minutes."]}}